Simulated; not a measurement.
{"formula": "C16H10Cu3N7S3", "space_group": "P1", "property": "refractive index and optical absorption", "method": {"name": "r²SCAN+rVV10 by independent particles, moved to HSE06's gap, without excitons, local fields, phonons or spin–orbit coupling", "program": "dft", "known_error": "In our tests on 54 crystals with direct gaps over 1.2 eV, it missed the refractive index measured below the gap by 3% on average, while Abbe numbers were about a quarter too high, and absorption near the edge was often only half the measured."}, "notes": ["Local fields, which are strong in a molecule or a molecular ion, would lower the index most along its bonds, and can halve the birefringence.", "The onsets share the error of HSE06's gap. In our tests on 80 compounds of Cu or Ag, HSE06 missed the measured gap by 0.35 eV on average, and was usually too narrow.", "Coordinates of k are in the reciprocal axes of the conventional cell.", "The remaining notes are on the crystal's structure and ground state.", "r²SCAN+rVV10 puts Cu's and Ag's filled d levels too high, so such a compound's gap is typically 0.6 to 1.1 eV too narrow, and can close."], "caution": "The crystal's structure or ground state is in some doubt; see the notes after the results.", "structure": {"cell": {"a": 5.733, "b": 8.286, "c": 10.066, "alpha": 86.91, "beta": 84.99, "gamma": 79.47}, "sites": [["Cu", "1a", 0, 0, 0], ["Cu", "1a", 0.0894, 0.117, 0.3281], ["Cu", "1a", 0.7651, 0.8466, 0.6511], ["C", "1a", 0.0105, 0.4853, 0.637], ["C", "1a", 0.222, 0.4033, 0.5721], ["C", "1a", 0.2476, 0.9685, 0.5972], ["C", "1a", 0.2845, 0.5108, 0.4704], ["C", "1a", 0.4882, 0.493, 0.3731], ["C", "1a", 0.5102, 0.5976, 0.2609], ["C", "1a", 0.5045, 0.4256, 0.8872], ["C", "1a", 0.5331, 0.8934, 0.9293], ["C", "1a", 0.6179, 0.2902, 0.9585], ["C", "1a", 0.6195, 0.0107, 0.2603], ["C", "1a", 0.6284, 0.4934, 0.7805], ["C", "1a", 0.6758, 0.3633, 0.3934], ["C", "1a", 0.7167, 0.5677, 0.1766], ["C", "1a", 0.8666, 0.4242, 0.7483], ["C", "1a", 0.8931, 0.4353, 0.2044], ["C", "1a", 0.9662, 0.2886, 0.8257], ["N", "1a", 0.1135, 0.6467, 0.4782], ["N", "1a", 0.3321, 0.9367, 0.9642], ["N", "1a", 0.418, 0.0618, 0.2892], ["N", "1a", 0.4437, 0.917, 0.6215], ["N", "1a", 0.8463, 0.222, 0.928], ["N", "1a", 0.8732, 0.3327, 0.3114], ["N", "1a", 0.9477, 0.6361, 0.5794], ["H", "1a", 0.0557, 0.4075, 0.1398], ["H", "1a", 0.1501, 0.2296, 0.8053], ["H", "1a", 0.1003, 0.7535, 0.4226], ["H", "1a", 0.3133, 0.2802, 0.5931], ["H", "1a", 0.3201, 0.4776, 0.9149], ["H", "1a", 0.3703, 0.7002, 0.2387], ["H", "1a", 0.5265, 0.233, 0.042], ["H", "1a", 0.5422, 0.5979, 0.7224], ["H", "1a", 0.6667, 0.2811, 0.4802], ["H", "1a", 0.7419, 0.6457, 0.0887], ["S", "1a", 0.8144, 0.8314, 0.8779], ["S", "1a", 0.9033, 0.9405, 0.2193], ["S", "1a", 0.9767, 0.0422, 0.5569]], "relaxed_in": "r²SCAN+rVV10", "starting_structure": "a measured one from the Crystallography Open Database"}, "values": {"refractive_index_at_long_wavelengths": 2.01, "electronic_permittivity": 4.03, "refractive_index_at_589_nm": 2.13, "refractive_index_at_589_nm_by_polarisation": {"at 46° from b": 1.82, "at 45° from b": 2.08, "at 29° from a": 2.45}, "birefringence_at_long_wavelengths": 0.56, "birefringence_at_589_nm": 0.637, "abbe_number": null, "onset_of_direct_absorption_at_1_per_μm_eV": 2.49, "onset_above_band_gap_eV": 0.07, "onset_of_direct_absorption_at_10_per_μm_eV": 3.63, "direct_absorption_at_589_nm_per_μm": 0, "efficiency_of_an_ideal_solar_cell_0.5_μm_thick_by_direct_absorption_percent": 12.0}, "ground_state": {"method": "r²SCAN+rVV10", "program": "dft", "energy_above_hull_meV_per_atom": 249, "magnetic_order": "none"}, "notes_on_the_results": {"notes": ["Every transition is moved up by 0.98 eV, which makes the least direct gap 2.46 eV, as in HSE06. The band gap in HSE06 is 2.42 eV, and without phonons nothing is absorbed between the two.", "The transition across r²SCAN+rVV10's least direct gap, at the zone-boundary point k = (0.5, 0.5, 0), is weak: its Kane energy 2|p|²/m is 0.07 eV, as a mean over polarisations. The first transition at that point whose mean Kane energy is 1 eV or more lies 2.02 eV higher.", "Some polarisation reaches 1 per μm at 2.46 eV, and at 2.73 eV all of them do, a spread of 0.27 eV. The first polarisation lies at 37° from b and the last at 43° from c, 79° apart.", "Up to 9 eV, the mean ε₂, smoothed, has peaks of 1.1 at 3.5 eV, 6.9 at 4.9 eV and 3.0 at 8.0 eV.", "The mean index rises by 0.1725 from 656 to 486 nm, for an Abbe number of 6.6, which doesn't count, since the crystal absorbs at or near those wavelengths.", "Sunlight (AM1.5G) offers 7.2 mA/cm² above the band gap of 2.42 eV, of which a film 500 nm thick on a mirror, with no reflection at its front, absorbs 6.2. With only the radiative loss of a perfect absorber with that gap, a film's efficiency would be 12.0%.", "The remaining notes are on the crystal's structure and ground state.", "Its volume ends 7% smaller than in the measured structure from which it began."]}, "run_times": {"this_property": ["HSE06 single point with band energies (39 atoms, 40 k-points, bands at 4 k-points): 80 s on 32 vCPUs (AMD EPYC).", "r²SCAN+rVV10 single point with independent-particle optics, 2 runs (39 atoms, 40 k-points): 50 s (1 k-point for the optics, 49 empty bands) and 7.5 min (106 empty bands) on 16 vCPUs (AMD EPYC).", "Together these used 2.9 vCPU-hours."]}}